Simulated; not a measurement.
{"fragment": "Mo(CH2CHCH2)2", "formula": "MoC6H10", "face": "Mo(110)", "about": "Part of a network of reactions for the thermal atomic layer deposition of Mo on itself. The slab was cut from the crystal at rev-vdW-DF2's lattice (a = 3.149 Å), and is 6.7 Å thick, with its lowest 50% of atoms held. In rev-vdW-DF2's tests of this slab with Cl, CO and an adatom, a finer k-mesh than the energies' moved an energy of adsorption by up to 0.03 eV (1.5%), a wider cell (where the site was the same) by 0.02 eV (0.8%), and more held layers by 0.02 eV (0.9%), where the percentages are of those energies' mean size. ", "method": "Plane-wave PAW DFT. rev-vdW-DF2 made the structures and vibrations, from starts that learned potentials proposed, and r²SCAN+rVV10, optB88-vdW and RPBE are single points on those structures. optB88-vdW is close kin to rev-vdW-DF2, so their agreement shows little, and RPBE has no dispersion, so it binds large fragments too weakly. A star marks what is adsorbed. Each fragment is alone in its cell on a clean face, where a film that grows is crowded and rough. Energies are electronic, with no zero-point energy unless they say so. The slab is Mo64, with its lowest 32 atoms held, in a cell of 1.12 nm² by 25 Å, with a dipole correction. Its k-mesh is 2×2 shifted for structures and 3×3 for energies, which are extrapolated from a Gaussian smearing of 0.2 eV. Each energy had a search for lower electronic states. rev-vdW-DF2's also tested for a magnet, and the other methods have spin only where it found one. Free molecules and solids were relaxed in rev-vdW-DF2 too, in cells and meshes of their own, and each method has one cutoff for them and the slab. Atoms count as bonded within 1.22 times the sum of their covalent radii plus 0.1 Å, and hollows of different stacking aren't told apart. Wavenumbers are with the slab held still, so by the reduced mass the stretch of a bond to one of its atoms is too low, by up to about half where that atom is much the lighter.", "search": "The learned potential PET-MAD relaxed 64 starts, which were made by docking it at random sites. It then tried 32 changes to the lowest. Another learned potential relaxed 96 more starts. DFT relaxed 2 of the proposed structures.", "known_errors": ["Against 9 binding energies of H, O and small molecules on Ru, Rh and Ir, derived from measurements, the mean absolute error was 0.33 eV (29% of the mean size) in rev-vdW-DF2, 0.49 (43%) in r²SCAN+rVV10, 0.33 (29%) in optB88-vdW and 0.29 (25%) in RPBE. In rev-vdW-DF2, all of them were too strong. RPBE's error is mostly that of NH₃ and two alkanes, which it binds too weakly or not at all. In rev-vdW-DF2, 7 differences between them of over 0.2 eV (0.61 on average) were 25% off, and 100% had the right sign. So rev-vdW-DF2 missed our pass mark (0.2 eV and 25%, with differences under 50% off and 85% right in sign). Trends between faces are barely tested. No measured case had a halogen, a precursor or a large ligand, or was on Mo or a compound.", "In all 26 whole reactions that were checked against tabulated enthalpies (of metal halides, carbonyls and RuO₄), all four methods put the way from the gaseous precursor to the film too far uphill, by a mean 1.6 to 1.9 eV a molecule (47% to 57% of the mean size). Their spread doesn't show this error, and how it's shared among the steps is unknown.", "A random 75 early fragments were searched again, about three times as hard and from another seed. In rev-vdW-DF2 that found a state over 0.1 eV lower (3% of a mean formation energy) in 6 of them, by at most 0.8 eV. The larger ones among them had had about 50 to 65 starts on PET-MAD, where later ones have 112."], "first_starts_that_became_something_else_on_PET-MAD": {"MoH(CH2CHCH2)(CH2CHCH)*": 4, "Mo(CH2CHCH2)(CH2CHCH)* + H*": 3, "MoH(CH2CHCH2)(CH2CCH2)*": 1, "Mo(CH2CHCH2)(CHCHCH)* + 2 H*": 1}, "formation_energy_eV": {"reaction": "Mo(solid) + 6 CH4(g) → Mo(CH2CHCH2)2* + 7 H2(g)", "rev-vdW-DF2": 3.16, "r²SCAN+rVV10": 3.42, "optB88-vdW": 3.39, "RPBE": 5.86, "range": "2.70 eV, 68% of their mean size (0.26 eV without RPBE)", "signs": "agree"}, "in_rev-vdW-DF2": {"bonded": "Mo to 4 Mo; C to 2 Mo (×4); C to 1 Mo (×2)", "bonds_to_the_slab_Å": {"Mo1–Mo(s)": [2.42, 2.42, 2.85, 2.85], "C2–Mo(s)": [2.33, 2.38], "C5–Mo(s)": [2.12], "C7–Mo(s)": [2.33, 2.37], "C10–Mo(s)": [2.33, 2.38], "C13–Mo(s)": [2.12], "C15–Mo(s)": [2.33, 2.37]}, "own_bonds_Å": {"Mo1–C5": 2.42, "C2–C5": 1.49, "C5–C7": 1.5, "Mo1–C13": 2.42, "C10–C13": 1.49, "C13–C15": 1.5}, "bader_charge_e": -1.95, "bader_charges_e": {"Mo1": 0.25, "C2": -0.38, "C5": -0.3, "C7": -0.39, "C10": -0.38, "C13": -0.3, "C15": -0.39}, "work_function_eV": {"clean": 4.84, "with_it": 3.81}, "d_band_centre_of_the_bonded_atoms_when_clean_eV": -0.21, "largest_move_of_a_slab_atom_Å": 0.15, "wavenumbers_cm-1": "95 105 125 156 219 242 244 291 305 328 332 372 373 453 455 547 550 645 648 666 669 781 792 935 938 943 946 973 976 1004 1005 1052 1053 1131 1132 1186 1187 1285 1288 1306 1309 2582 2587 2612 2616 2630 2634 2856 2861 2891 2898", "poses_and_their_eV_above_it_on_the_structures_mesh": [["Mo to 4 Mo; C to 2 Mo (×4); C to 1 Mo (×2)", 0.0], ["Mo to 4 Mo; C to 1 Mo (×3); C to 3 Mo; H to 1 Mo (×2)", 1.21]], "structure_Å": "Mo1 0.00 0.00 1.89; C2 -3.25 0.78 1.93; H3 -4.14 1.43 2.20; H4 -3.38 -0.22 2.37; C5 -1.93 1.40 2.27; H6 -1.40 1.03 3.20; C7 -1.78 2.84 1.90; H8 -2.67 3.47 2.19; H9 -0.86 3.28 2.33; C10 3.25 -0.79 1.93; H11 4.13 -1.44 2.21; H12 3.38 0.21 2.38; C13 1.93 -1.40 2.27; H14 1.40 -1.04 3.20; C15 1.77 -2.84 1.89; H16 0.85 -3.29 2.33; H17 2.66 -3.48 2.18; Mo(s) -0.91 -1.28 0.04; Mo(s) -1.85 1.31 0.15; Mo(s) 1.85 -1.30 0.15; Mo(s) 0.91 1.28 0.05; Mo(s) -4.58 1.33 0.03; Mo(s) -2.78 3.88 0.02; Mo(s) 4.58 -1.33 0.03; Mo(s) 2.78 -3.88 0.02"}, "run_times": ["a search for a fragment's poses with the learned potential PET-MAD (81 atoms): 335 s on 16 vCPUs (Intel Xeon).", "relaxations with a learned potential, and not DFT (81 atoms): 20 s on one shared H100.", "rev-vdW-DF2 relaxation of a slab, 3 runs (64 to 81 atoms): 29 to 307 s each on 16 vCPUs (AMD EPYC).", "rev-vdW-DF2 single point on a slab, with a search for lower electronic states, 3 runs (64 to 81 atoms): 20 to 393 s each on 16 vCPUs (AMD EPYC).", "r²SCAN+rVV10 single point on a slab, with a search for lower electronic states, 2 runs (64 to 81 atoms): 166 to 248 s each on 16 vCPUs (AMD EPYC).", "optB88-vdW single point on a slab, with a search for lower electronic states, 2 runs (64 to 81 atoms): 41 to 87 s each on 16 vCPUs (AMD EPYC).", "RPBE single point on a slab, with a search for lower electronic states, 2 runs (64 to 81 atoms): 45 to 61 s each on 16 vCPUs (AMD EPYC).", "rev-vdW-DF2 force constants of an adsorbate by finite differences in the DFT code, 3 runs (81 atoms): 660 to 822 s each on 16 vCPUs (AMD EPYC)."]}